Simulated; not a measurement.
{"formula": "CuIn0.5Al0.5Te2", "space_group": "I-42d", "property": "random alloy", "of": {"alloy": "CuIn1-xAlxTe2", "x": 0.5}, "method": {"name": "r²SCAN+rVV10 on a special quasirandom cell of 80 atoms, at 0 K and without the entropy of mixing; the gap is HSE06's without spin–orbit coupling, self-consistent on one k-point, plus what a dense mesh adds in the end members, and with degenerate band edges averaged", "program": "The DFT code, and icet 4.0 for the arrangement", "known_error": "In our tests on 14 alloys of tetrahedral semiconductors, the gap (with spin–orbit coupling, where that was calculated) was on average 0.2 eV narrower than the measured one (mostly at low temperature); outside the nitrides the bowing was on average 0.1 eV off, and usually too small; and six alloys' interaction parameters lay on average 0.03 eV from those fitted to phase diagrams, usually above."}, "notes": ["A point with no name holds a band edge of an end member, and in the alloy may lie on a valley's slope.", "The distances are means over each shared site's 4 nearest atoms.", "The formation energy is relative to fcc Cu, fcc Al, fcc In and trigonal Te.", "Coordinates of k are in the reciprocal axes of the conventional cell."], "values": {"band_gap_eV": 1.56, "band_gap_with_spin_orbit_eV": 1.39, "gap_type": "direct", "valence_top_at": "Γ", "conduction_bottom_at": "Γ", "gaps_to_the_conduction_edge_at_other_points_eV": {"zone-boundary point k = (0.5, 0.5, 0)": 1.82, "near k = (0.06, 0, 1)": 2.0}, "bowing_at_this_x_eV": 0.34, "end_members_gaps_in_this_structure_eV": {"CuInTe2": 1.02, "CuAlTe2": 2.27}, "mixing_energy_meV_per_atom": 3.8, "interaction_parameter_eV_per_shared_site": 0.061, "formation_energy_eV_per_atom": -0.361, "density_g_per_cm3": 5.7, "volume_Å3_per_atom": 28.39, "volume_above_vegards_law_percent": 0.0, "mean_nearest_neighbour_distances_Å": {"In–Te": 2.8, "Al–Te": 2.64}}, "structure": {"cell": {"a": 6.103, "c": 12.195}, "sites": [["Cu", "4a", 0, 0, 0], [{"In": 0.5, "Al": 0.5}, "4b", 0, 0, 0.5], ["Te", "8d", 0.2282, 0.25, 0.125]], "relaxed_in": "r²SCAN+rVV10", "starting_structure": "one between the relaxed CuInTe2 and CuAlTe2, both begun in the structure of CuInTe2, which is a measured one from the Crystallography Open Database"}, "ground_state": {"method": "r²SCAN+rVV10", "program": "dft", "energy_above_hull_meV_per_atom": 4}, "notes_on_the_results": {"notes": ["The gap with spin–orbit coupling is HSE06's, less the 0.17 eV that the coupling takes from r²SCAN+rVV10's gap in this cell.", "The structure is the supercell's average, in CuInTe2's symmetry, and the atoms lie up to 0.16 Å from its sites. A learned potential took the relaxation's first steps, and DFT finished it."]}, "run_times": {"this_property": ["r²SCAN+rVV10 single point, 4 runs (8 atoms): from 10 s (75 k-points) to 15 s (6×6×6 k-mesh) on 4 vCPUs (AMD EPYC), summing to 52 s.", "r²SCAN+rVV10 relaxation (8 atoms, 75 k-points, 5 steps): 15 s on 4 vCPUs (AMD EPYC).", "r²SCAN+rVV10 single point with band energies, 2 runs (8 atoms, 5×5×5 k-mesh): 13 s (bands at 3 k-points) and 25 s (bands at 61 k-points) on 4 vCPUs (AMD EPYC).", "r²SCAN+rVV10+SOC single point with band energies, 2 runs (8 atoms, 75 k-points): 14 s (bands at 9 k-points) and 21 s (with a search for the band edges over many further k-points) on 16 vCPUs.", "The learned potential PET-MAD, first guess at the structure, which DFT may not use (8 atoms): 12 s on 4 vCPUs (AMD EPYC).", "r²SCAN+rVV10 single point, 5 runs (8 atoms): from 13 s (200 k-points) to 21 s (80 k-points) on 4 vCPUs (Intel Xeon), summing to 87 s.", "r²SCAN+rVV10 relaxation, 2 runs (8 atoms): 12 s (32 k-points, 4 steps) and 14 s (75 k-points, 5 steps) on 4 vCPUs (Intel Xeon).", "r²SCAN+rVV10 relaxation (80 atoms, 2×2×2 k-mesh, 5 steps): 60 s on 16 vCPUs (AMD EPYC).", "r²SCAN+rVV10 single point with band energies, 4 runs (8 atoms): from 8 s (10 k-points, bands at 3 k-points) to 18 s (75 k-points, bands at 49 k-points) on 4 vCPUs (Intel Xeon), summing to 51 s.", "r²SCAN+rVV10 single point with band energies (80 atoms, 1 k-point, bands at 6 k-points): 35 s on 16 vCPUs (AMD EPYC).", "The learned potential PET-MAD, relaxations of the shaken end members, with the choice of their supercell (80 atoms): 48 s on 4 vCPUs (AMD EPYC).", "HSE06 single point with band energies, 4 runs (8 atoms, bands at 3 k-points): from 10 s to 22 s (both of those: 10 k-points) on 16 vCPUs, summing to 69 s.", "icet and the learned potential PET-MAD, search for a special quasirandom structure, and its relaxation to start DFT from (80 atoms): 46 s on 4 vCPUs (AMD EPYC).", "r²SCAN+rVV10+SOC single point with band energies, 2 runs (8 atoms, 10 k-points, bands at 3 k-points): 22 to 25 s each on 4 vCPUs (Intel Xeon).", "r²SCAN+rVV10+SOC single point with band energies (80 atoms, 1 k-point, bands at 1 k-point): 44 s on 16 vCPUs (AMD EPYC).", "HSE06 single point with unfolded bands (80 atoms, 1 k-point, bands at 3 k-points): 24 min on 32 vCPUs (Intel Xeon).", "Together these used 14 vCPU-hours.", "Of these, the runs added for a random alloy's supercell (methods run: r²SCAN+rVV10, a learned potential, HSE06, r²SCAN+rVV10+SOC) used 14 vCPU-hours.", "A calculation may also rest on runs that weren't added for it.", "Its runs, timed or not, include those on its pure end members."]}}